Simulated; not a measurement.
{"fragment": "cyclo[CCHCHCHCH]", "formula": "C5H4", "face": "γ-TiAl(110)", "about": "Part of a network of reactions for the thermal atomic layer deposition of TiAl on itself. The slab was cut from the crystal at rev-vdW-DF2's lattice (a = 2.808, c = 4.064 Å), and is 8.4 Å thick, with its lowest 57% of atoms held and Al outermost. Its indices are those of the usual four-atom cell, whose a is √2 times that one. In rev-vdW-DF2 it had the lowest surface energy, by only 1 to 3%, of 8 endings of 5 low-index faces that aren't polar, each in its smallest cell, at chemical potentials midway between those of the film's equilibria with its two neighbouring solids. In rev-vdW-DF2's tests of this slab with Cl, CO and an adatom, a finer k-mesh than the energies' moved an energy of adsorption by up to 0.02 eV (1.3%), a wider cell (where the site was the same) by 0.02 eV (1.4%), and more held layers by 0.09 eV (6.0%), where the percentages are of those energies' mean size. The film is taken to be this form of the crystal, though it may grow in another, or be amorphous. The clean slab has no moment in rev-vdW-DF2, but r²SCAN+rVV10 has a magnetic state that is 5 meV an atom lower, which isn't used.", "method": "Plane-wave PAW DFT. rev-vdW-DF2 made the structures and vibrations, from starts that learned potentials proposed, and r²SCAN+rVV10, optB88-vdW and RPBE are single points on those structures. optB88-vdW is close kin to rev-vdW-DF2, so their agreement shows little, and RPBE has no dispersion, so it binds large fragments too weakly. A star marks what is adsorbed. Each fragment is alone in its cell on a clean face, where a film that grows is crowded and rough. Energies are electronic, with no zero-point energy unless they say so. The slab is Al48Ti36, with its lowest 48 atoms held, in a cell of 1.37 nm² by 25 Å, with a dipole correction. Its k-mesh is 2×2 shifted for structures and 3×3 for energies, which are extrapolated from a Gaussian smearing of 0.2 eV. Each energy had a search for lower electronic states. rev-vdW-DF2's also tested for a magnet, and the other methods have spin only where it found one. Free molecules and solids were relaxed in rev-vdW-DF2 too, in cells and meshes of their own, and each method has one cutoff for them and the slab. Atoms count as bonded within 1.22 times the sum of their covalent radii plus 0.1 Å, and hollows of different stacking aren't told apart. Wavenumbers are with the slab held still, so by the reduced mass the stretch of a bond to one of its atoms is too low, by up to about half where that atom is much the lighter.", "search": "The learned potential PET-MAD relaxed 112 starts, which were made by docking it at random sites. It then tried 96 changes to the lowest. Another learned potential relaxed 144 more starts. DFT relaxed 5 of the proposed structures.", "known_errors": ["Against 9 binding energies of H, O and small molecules on Ru, Rh and Ir, derived from measurements, the mean absolute error was 0.33 eV (29% of the mean size) in rev-vdW-DF2, 0.49 (43%) in r²SCAN+rVV10, 0.33 (29%) in optB88-vdW and 0.29 (25%) in RPBE. In rev-vdW-DF2, all of them were too strong. RPBE's error is mostly that of NH₃ and two alkanes, which it binds too weakly or not at all. In rev-vdW-DF2, 7 differences between them of over 0.2 eV (0.61 on average) were 25% off, and 100% had the right sign. So rev-vdW-DF2 missed our pass mark (0.2 eV and 25%, with differences under 50% off and 85% right in sign). Trends between faces are barely tested. No measured case had a halogen, a precursor or a large ligand, or was on Mo or a compound.", "A random 75 early fragments were searched again, about three times as hard and from another seed. In rev-vdW-DF2 that found a state over 0.1 eV lower (3% of a mean formation energy) in 6 of them, by at most 0.8 eV. The larger ones among them had had about 50 to 65 starts on PET-MAD, where later ones have 112."], "first_starts_that_became_something_else_on_PET-MAD": {"cyclo[CCHCCHCH]* + H*": 8, "cyclo[CCCHCHCH]* + H*": 4, "CHCHCHCCH*": 1}, "formation_energy_eV": {"reaction": "5 CH4(g) → cyclo[CCHCHCHCH]* + 8 H2(g)", "rev-vdW-DF2": 5.81, "r²SCAN+rVV10": 6.64, "optB88-vdW": 5.81, "RPBE": 7.45, "range": "1.64 eV, 26% of their mean size (0.83 eV without RPBE)", "signs": "agree"}, "in_rev-vdW-DF2": {"bonded": "C to 2 Al and 1 Ti; C to 1 Al; C to 1 Al and 2 Ti; H to 1 Ti", "bonds_to_the_slab_Å": {"C1–Al(s)": [2.07, 2.16], "C1–Ti(s)": [2.37], "C6–Al(s)": [2.08], "C8–Al(s)": [2.3], "C8–Ti(s)": [2.32, 2.33], "H9–Ti(s)": [1.92]}, "own_bonds_Å": {"C1–C2": 1.47, "C2–H3": 1.09, "C2–C4": 1.36, "C4–H5": 1.09, "C4–C6": 1.45, "C6–H7": 1.1, "C1–C8": 1.51, "C6–C8": 1.52, "C8–H9": 1.19}, "bader_charge_e": -2.43, "bader_charges_e": {"C1": -1.19, "C2": -0.06, "H3": 0.02, "C4": -0.04, "H5": 0.04, "C6": -0.47, "H7": 0.03, "C8": -0.65, "H9": -0.11}, "work_function_eV": {"clean": 4.29, "with_it": 4.05}, "d_band_centre_of_the_bonded_atoms_when_clean_eV": 1.13, "largest_move_of_a_slab_atom_Å": 0.61, "poses_and_their_eV_above_it_on_the_structures_mesh": [["C to 2 Al and 1 Ti; C to 1 Al; C to 1 Al and 2 Ti; H to 1 Ti", 0.0], ["C to 2 Al; C to 1 Al", 0.16], ["C to 1 Al and 1 Ti; C to 1 Al (×2)", 0.2], ["C to 2 Al; C to 1 Al (×4)", 0.24]], "structure_Å": "C1 0.00 0.00 0.90; C2 0.41 -0.55 2.20; H3 -0.06 -1.41 2.67; C4 1.48 0.14 2.72; H5 1.96 -0.08 3.67; C6 1.87 1.22 1.84; H7 2.06 2.21 2.28; C8 0.95 1.14 0.63; H9 0.43 2.22 0.55; Ti(s) 1.01 -0.25 -1.22; Al(s) -1.07 -1.60 -0.06; Al(s) -1.66 1.08 0.28; Al(s) 3.21 1.07 0.25; Ti(s) 0.99 2.49 -1.27"}, "run_times": ["a search for a fragment's poses with the learned potential PET-MAD (93 atoms): 1,360 s on 16 vCPUs (Intel Xeon).", "relaxations with a learned potential, and not DFT (93 atoms): 14 s on one shared H100.", "rev-vdW-DF2 relaxation of a slab, 6 runs (84 to 93 atoms): 24 to 193 s each on 16 vCPUs (AMD EPYC).", "rev-vdW-DF2 single point on a slab, with a search for lower electronic states, 3 runs (84 to 93 atoms): 22 to 261 s each on 16 vCPUs (AMD EPYC).", "r²SCAN+rVV10 single point on a slab, with a search for lower electronic states, 2 runs (84 to 93 atoms): 85 to 170 s each on 16 vCPUs (AMD EPYC).", "optB88-vdW single point on a slab, with a search for lower electronic states, 2 runs (84 to 93 atoms): 35 to 47 s each on 16 vCPUs (AMD EPYC).", "RPBE single point on a slab, with a search for lower electronic states, 2 runs (84 to 93 atoms): 26 to 128 s each on 16 vCPUs (AMD EPYC, Intel Xeon).", "rev-vdW-DF2 force constants of an adsorbate by finite differences in the DFT code, 2 runs (93 atoms): 315 to 965 s each on 16 vCPUs (AMD EPYC, Intel Xeon)."]}